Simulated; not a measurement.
{"formula": "BaTe", "space_group": "Fm-3m", "property": "point defect", "of": {"defect": "Te vacancy"}, "method": {"name": "HSE06 supercell at one k-point, with the atoms held where r²SCAN+rVV10 left them after a search in PBEsol, and corrected for its size", "program": "VASP 6.6.1, with our DFT code for the band gap and the permittivities, and pydefect 0.10.1 for the correction", "known_error": "Seven anion vacancies' levels were 0.5 eV from measured ones on average."}, "notes": ["Charges from +2 to 0 were calculated, in a supercell of 54 atoms whose images lie 14.9 Å apart. There, at one mean-value k-point, away from Γ, VASP relaxed seven defect structures with PBEsol, and then, with r²SCAN+rVV10, the best at each charge that the defect held. A relaxation stops, often at its first step in the second functional, once it is predicted to gain under 4 meV more in the first or 8 meV in the second, and that gain is counted. One that runs out of steps may have up to 50 meV left. The size correction (after Kumagai and Oba) uses a static permittivity of 11.1.", "The remaining notes are on the crystal's structure and ground state.", "The gap in r²SCAN+rVV10 is typically 20 to 30% too narrow, by our tests.", "With spin–orbit coupling a gap in r²SCAN+rVV10 is usually too narrow, so it needn't be nearer the real one than the gap without."], "caution": "Some of these results are doubtful; see the notes after them.", "values": {"host_band_gap_eV": 2.3, "stable_charges": [2, 1, 0], "further_charges_may_be_stable": true, "transition_levels": [{"charges": "+2/+1", "above_valence_band_eV": 1.32, "below_conduction_band_eV": 0.99}, {"charges": "+1/0", "above_valence_band_eV": 2.28, "below_conduction_band_eV": 0.03}]}, "structure": {"cell": {"a": 7.016}, "sites": [["Ba", "4a", 0, 0, 0], ["Te", "4b", 0.5, 0.5, 0.5]], "relaxed_in": "r²SCAN+rVV10", "starting_structure": "a measured one from the Crystallography Open Database"}, "ground_state": {"method": "r²SCAN+rVV10", "program": "our DFT code", "energy_above_hull_meV_per_atom": 0, "magnetic_order": "none"}, "notes_on_the_results": {"notes": ["VASP then ran HSE06 on three of the defect's structures and on the perfect cell, with the atoms held. Those are the states that were stable in r²SCAN or might become so, and the hybrid hasn't tested any other charge. The valence-band top is the perfect cell's highest level, moved by r²SCAN's step from its k-point to the true top, and the gap of 2.3 eV is HSE06's by our DFT code. These values leave out spin–orbit coupling, which narrows the ground state's gap by 0.26 eV.", "As the Fermi level rises through the gap, the defect's charge goes from +2 to +1, then 0. (+2/+1) lies 1.32 eV above the valence-band top and 0.99 eV below the conduction-band bottom. (+1/0) lies 2.28 eV above the valence-band top and 0.03 eV below the conduction-band bottom. No negative state was found to be stable in the gap.", "Counting from the valence-band top, the study from r²SCAN+rVV10's energies, in the same gap, has (+2/+1) at 1.15 eV; (+1/0) at 2.26 eV.", "At a charge of +2, its 6 nearest Ba (at first 3.51 Å away) move about 0.2 Å outwards. At a charge of +1, with one unpaired electron and 70% of the atoms' spin on six Ba, its 6 nearest Ba (at first 3.51 Å away) move about 0.05 Å outwards. At a charge of 0, its 6 nearest Ba (at first 3.51 Å away) move about 0.05 Å inwards.", "No run was made at a negative charge, since the search stops where PBEsol shows no level of the defect's own for more electrons, so such a state isn't ruled out."]}, "run_times": {"this_property": ["Our DFT code, r²SCAN single point, 2 runs (2 atoms): 5 s (5×5×5 k-mesh) and 5 s (432 k-points) on 4 vCPUs (AMD EPYC).", "Our DFT code, r²SCAN single point with band energies, 4 runs (2 atoms): from 3 s (5×5×5 k-mesh, bands at 12 k-points) to 5 s (6×6×6 k-mesh, bands at 4 k-points) on 4 vCPUs, summing to 16 s.", "Our DFT code, HSE06 single point with band energies (2 atoms, 5×5×5 k-mesh, bands at 1 k-point): 9 s on 16 vCPUs (AMD EPYC).", "Our DFT code, r²SCAN DFPT Γ-point phonons, permittivity and Born charges with their ground state (2 atoms, 6×6×6 k-mesh, further k-points of its own for the field's response): 11 s on 4 vCPUs (Intel Xeon 6975P-C).", "pydefect, finite-size charge corrections, 8 runs: 2 to 4 s each on 4 vCPUs, summing to 24 s.", "Its runs, timed or not, include those on the perfect crystal, and the semilocal search for the defect's structures."]}}